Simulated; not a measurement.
{"formula": "Sc2RuGe2", "space_group": "P4/mbm", "property": "Bader charges", "method": {"name": "r²SCAN, with Bader's analysis of the density", "program": "our DFT code", "known_error": "In our tests on over 100 crystals, our DFT code's and VASP's mean charges of an element differed by 0.01 e in the median, and by about 0.3 e at most, in perchlorates, where our DFT code's match a calculation with all the electrons."}, "notes": ["A Bader charge is not an oxidation state: in a salt it's usually smaller, and in an alloy it also counts how the atoms share the space.", "Our own script averages the atoms' charges, and gives any maximum of the density on a bond between two like atoms of a non-metal or metalloid to those atoms.", "Electrons between the atoms, as in an electride, count as an atom's unless the density has a maximum there."], "caution": "The crystal's structure or ground state is in some doubt; see the notes after the results.", "values": {"mean_charges_e": {"Sc": 1.54, "Ru": -0.9, "Ge": -1.09}, "mean_basin_volumes_Å3": {"Sc": 11.0, "Ru": 23.0, "Ge": 20.6}}, "structure": {"cell": {"a": 6.567, "c": 3.997}, "sites": [["Sc", "4g", 0.1729, 0.6729, 0], ["Ru", "2b", 0, 0, 0.5], ["Ge", "4h", 0.3651, 0.8651, 0.5]], "relaxed_in": "r²SCAN", "starting_structure": "a calculated one from the Alexandria database"}, "ground_state": {"method": "r²SCAN", "program": "our DFT code", "energy_above_hull_meV_per_atom": 20, "magnetic_order": "none"}, "notes_on_the_results": {"notes": ["The remaining notes are on the crystal's structure and ground state.", "Learned potentials relaxed some other structures of this formula and put them higher, and DFT didn't calculate them, so one may still be lower."]}, "run_times": {"this_property": ["Our DFT code, r²SCAN single point with Bader charges (10 atoms, 504 k-points): 25 s on 4 vCPUs (AMD EPYC)."]}}